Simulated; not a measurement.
{"subject": "A step of wet etching: the Si–Br bond of SiH(SiH₃)₂–Br, attacked in water by water, helped by HF, with 3 further water molecules", "context": "The cluster is a free molecule that stands for one site of silicon after a halogen's etch, with no lattice to hold it. The etchant is met in dilute HF. Clusters and etchants are crossed systematically, so this needn't be a workable etch, and one step's rate isn't a film's etch rate.", "cluster_smiles": "[SiH3][SiH:1]([SiH3])[Br:2]", "etchant_smiles": "[OH2:3].F", "numbered_atoms": "1 is the centre, 2 leaves it, and 3 or an atom like it attacks. Protons on N, O, S and halogens are free to move, so the names are of the starting forms.", "total_charge": 0, "method": {"search": "A learned potential (OrbMol-v2), with a correction for the solvent that we fitted to DFT, searched at random for the complexes, intermediates and saddles, with protons passing directly or by way of the other molecules. It kept only paths on which the named etchant breaks the named bond, though a water may bind the centre too, and which leave the cluster's other bonds whole. So an attack by another of the molecules, on another bond or on a capping group may be faster. Most of that search ran on a quicker network that we taught to copy the potential, which then refined the lowest. All structures are closed shells, so no path by way of radicals, or of the solid's own electrons and holes, was searched.", "structures_and_vibrations": "B3LYP-D4 in PySCF, in a C-PCM continuum of water with SMD's radii (but at least 2 Å for metals), then converged the lowest candidates, followed each saddle downhill to both its ends by relaxations in short steps, and gave the vibrations, by differences of its forces. Its basis is def2-SVP on H to F, and def2-TZVP on heavier atoms without the main groups' f functions, with diffuse functions on N, chalcogens and halogens. Every structure, vibration and energy here is from DFT or beyond. ", "energies": "Final energies are single points by PySCF, in the def2-TZVPD basis with density fitting, in SMD's continuum of water at 25 °C, with SMD18's radii for Br and I and at least 2 Å for each metal. Elements past Kr have def2's scalar-relativistic core potentials, and there is no other relativity, no spin–orbit coupling and no counterpoise correction. The second continuum is C-PCM, with 1.2 times the van der Waals radii (1.32 Å for H, and at least 2.4 Å for metals) and no surface tensions. The values in a vacuum are on the same structures. There most ions with two or more negative charges don't bind their last electrons, which only the basis holds in. CCSD(T) is a composite estimate of its basis limit in a vacuum, with ωB97M-V's solvation energy added: Hartree–Fock in quadruple zeta, MP2's correlation extrapolated from triple and quadruple zeta (both by PySCF), and Psi4's DLPNO-CCSD(T) less its local MP2 in triple zeta, with its normal cut-offs, but for a tight one on pairs and looser ones on triples. The bases are jun-cc-pV(n+d)Z for H, B to F and Al to Cl, cc-pwCVnZ for the d block, and aug-cc-pwCVnZ less its highest diffuse shell for the heavier p block, with core potentials from Cu on. The d block's outer cores and the heavier p block's d shells are correlated, and other cores are frozen. On 14 small reactions of ours, the local approximation was 0.014 eV (0.6% of their mean size) from canonical CCSD(T) on average, and at most 0.04 eV (3%), and bound every complex a little too weakly.", "charges_and_bond_orders": "Charges, Wiberg's bond orders (both in intrinsic atomic orbitals) and frontier levels are ωB97M-V's in SMD. Atoms are numbered by their lines in that point's own structure, and angles are in degrees.", "free_energies": "A free energy adds to each method's energy the zero-point and thermal terms of a rigid rotor and harmonic oscillator, with Grimme's free-rotor entropy for soft modes, at 1 mol/L. Each state is the lowest arrangement that was found for it, with no symmetry number or entropy of conformers, so values are for one bond. Changes of conformer and of hydrogen bonds, the moves of protons away from an intermediate's centre or within the reactants' and products' complexes, and a metal's uptake of water are all taken to be fast.", "barriers_and_rates": "The barrier is the largest rise in free energy along the path, from the separate reactants, their complex, or any intermediate that is reached before that rise's top. B3LYP-D4, with estimated thermal terms, judges which minima off the path are so reached. But where such a minimum seemed deep enough to raise the barrier, and its way in lay within about 30 kJ/mol of that top, ωB97M-V at 25 °C settles it for all methods. Every method's barrier is along the path that is lowest by ωB97M-V, which needn't be its own lowest. Rates are Eyring's, with no tunnelling or recrossing. The continuum is that of pure water at 25 °C at every temperature, which is a rough stand-in for a hot or concentrated bath, and its own entropy is counted in the energy. Bringing molecules together costs a gas's entropy here, so a barrier from the separate reactants probably grows too fast with temperature, by roughly 15 kJ/mol in 100 K, and these rates give no reliable activation energy."}, "known_errors": "These calculations missed their check against measurements, in every method. On 31 measured rates of molecules in water, ωB97M-V's barriers are 13 kJ/mol (17%) off on average, which is over a hundredfold in rate. It orders 49 of 53 clearly different pairs of molecules' rates rightly, but its differences are about as far off as the measured ones are large. Against 19 etch rates of Si, Ge and their compounds, each taken as one site's barrier, it's 27 kJ/mol (30%) off, and orders only 16 of 21 clear pairs rightly, so it doesn't predict selectivities. Its 22 activation energies are 30 kJ/mol (51%) too low on average. No molecule tested an oxidation, fluoride's attack on Si, or any bond of Si or Ge but Si–O, and nothing tested HfO₂, ZrO₂, a low-k film or any III–V compound but AlN. Water's own path also runs in such a bath, so a barrier above water's doesn't mean that this etchant slows the step. In our own tests, three new searches in place of the one, with an earlier and less thorough way of following them up, moved 102 barriers by 4 kJ/mol (6%) on average, 13 of them by over 10, and by at most 26. Converging and vibrating the structures again in a triple-zeta basis on every atom moved 21 smaller cases' barriers by 1.2 kJ/mol (1.4%) on average, and by at most 4. The forces leave out the grid's response. Adding it, on a finer grid, moved 34 structures' free energies by 0.3 kJ/mol on average (0.4% of a typical barrier), and by at most 3.", "separate_reactants": {"about": "The zero of every level is the cluster alone at 1 mol/L, and the etchant together with its waters at 1 mol/L, each in the continuum.", "cluster": {"centre": "Si2", "centre's_charge": 0.34, "centre's_neighbours": [{"atoms": "Si2–Br4", "group": "Br, which leaves", "length_ang": 2.293, "bond_order": 0.87, "charge": -0.33, "hydrogen_bonds_accepted": 0}, {"atoms": "Si2–Si1", "group": "SiH₃", "length_ang": 2.345, "bond_order": 0.98, "charge": 0.41, "angle_from_the_leaving_atom": 106}, {"atoms": "Si2–Si3", "group": "SiH₃", "length_ang": 2.346, "bond_order": 0.98, "charge": 0.41, "angle_from_the_leaving_atom": 106}, {"atoms": "Si2–H8", "group": "H", "length_ang": 1.485, "bond_order": 0.94, "charge": -0.11, "angle_from_the_leaving_atom": 105}], "highest_filled_eV": -9.566, "lowest_empty_eV": 0.53}, "etchant_with_its_waters": {"molecules": "HF + 4 H₂O", "highest_filled_eV": -11.544, "imaginary_modes_counted_as_real_per_cm": ["13i"]}}, "mechanism": "associative: the centre takes a new group, and the bond breaks afterwards", "lowest_path_found": [{"point": "the reactants' complex", "molecules": "Si₃H₇Br + HF + 4 H₂O", "free_energy_at_25_C_kJ_per_mol": {"ωB97M-V": 29.2, "PBE0-D3(BJ)": 31.8, "r²SCAN-D4": 30.7, "LC-ωPBE-D3(BJ)": 30.6, "ωB97M-V in C-PCM": 32.4}, "energy_without_thermal_terms_by_ωB97M-V_kJ_per_mol": -29.7, "centre": "Si2", "centre's_charge": 0.36, "centre's_neighbours": [{"atoms": "Si2–Br4", "group": "Br, which leaves", "length_ang": 2.347, "bond_order": 0.78, "charge": -0.39, "hydrogen_bonds_accepted": 0}, {"atoms": "Si2–Si1", "group": "SiH₃", "length_ang": 2.345, "bond_order": 0.98, "charge": 0.4, "angle_from_the_leaving_atom": 101}, {"atoms": "Si2–Si3", "group": "SiH₃", "length_ang": 2.345, "bond_order": 0.98, "charge": 0.42, "angle_from_the_leaving_atom": 105}, {"atoms": "Si2–H13", "group": "H", "length_ang": 1.477, "bond_order": 0.94, "charge": -0.11, "angle_from_the_leaving_atom": 100}]}, {"point": "held point 1", "what": "No lower saddle was found for this part, in which Si2–O9 forms. In its place this is the structure relaxed with Si2–O9 held apart, from which DFT falls to the bonded side when it's let go.", "force_left_on_that_bond_eV_per_ang": 0.03, "free_energy_at_25_C_kJ_per_mol": {"ωB97M-V": 31.5, "PBE0-D3(BJ)": 34.7, "r²SCAN-D4": 32.3, "LC-ωPBE-D3(BJ)": 32.9, "ωB97M-V in C-PCM": 32.5}, "energy_without_thermal_terms_by_ωB97M-V_kJ_per_mol": -22.1, "centre": "Si2", "centre's_charge": 0.34, "centre's_neighbours": [{"atoms": "Si2–Br4", "group": "Br, which leaves", "length_ang": 2.312, "bond_order": 0.84, "charge": -0.34, "hydrogen_bonds_accepted": 0}, {"atoms": "Si2–Si1", "group": "SiH₃", "length_ang": 2.347, "bond_order": 0.98, "charge": 0.41, "angle_from_the_leaving_atom": 103}, {"atoms": "Si2–Si3", "group": "SiH₃", "length_ang": 2.347, "bond_order": 0.98, "charge": 0.41, "angle_from_the_leaving_atom": 103}, {"atoms": "Si2–O9", "group": "OH₂", "length_ang": 3.369, "bond_order": 0, "charge": -0.76, "hydrogen_bonds_accepted": 1, "angle_from_the_leaving_atom": 176}, {"atoms": "Si2–H13", "group": "H", "length_ang": 1.484, "bond_order": 0.94, "charge": -0.11, "angle_from_the_leaving_atom": 104}], "other_imaginary_modes_counted_as_real_per_cm": ["3i"]}, {"point": "intermediate 1", "what": "an adduct", "molecules": "Si₃H₉OBr + HF + 3 H₂O", "free_energy_at_25_C_kJ_per_mol": {"ωB97M-V": 20.5, "PBE0-D3(BJ)": 24.2, "r²SCAN-D4": 23.4, "LC-ωPBE-D3(BJ)": 24.9, "ωB97M-V in C-PCM": 21.4}, "energy_without_thermal_terms_by_ωB97M-V_kJ_per_mol": -42.5, "centre": "Si2", "centre's_charge": 0.51, "centre's_neighbours": [{"atoms": "Si2–Br4", "group": "Br, which leaves", "length_ang": 2.772, "bond_order": 0.34, "charge": -0.67, "hydrogen_bonds_accepted": 0}, {"atoms": "Si2–Si1", "group": "SiH₃", "length_ang": 2.339, "bond_order": 0.99, "charge": 0.41, "angle_from_the_leaving_atom": 83}, {"atoms": "Si2–Si3", "group": "SiH₃", "length_ang": 2.34, "bond_order": 0.98, "charge": 0.39, "angle_from_the_leaving_atom": 83}, {"atoms": "Si2–O9", "group": "OH₂", "length_ang": 1.869, "bond_order": 0.44, "charge": -0.72, "hydrogen_bonds_accepted": 0, "angle_from_the_leaving_atom": 176}, {"atoms": "Si2–H13", "group": "H", "length_ang": 1.475, "bond_order": 0.94, "charge": -0.12, "angle_from_the_leaving_atom": 84}]}, {"point": "saddle 1", "what": "Between the two ends of its descents, Si2–Br4 breaks, H19 moves from F6 to O5 and H22 moves from O8 to O9.", "unstable_mode_per_cm": "404i", "that_mode_mostly_changes": ["O9–H22", "O8–H22"], "free_energy_at_25_C_kJ_per_mol": {"ωB97M-V": 22.5, "PBE0-D3(BJ)": 23.4, "r²SCAN-D4": 19.2, "LC-ωPBE-D3(BJ)": 22.9, "ωB97M-V in C-PCM": 27.8}, "energy_without_thermal_terms_by_ωB97M-V_kJ_per_mol": -34.6, "centre": "Si2", "centre's_charge": 0.55, "centre's_neighbours": [{"atoms": "Si2–Br4", "group": "Br, which leaves", "length_ang": 2.99, "bond_order": 0.22, "charge": -0.69, "hydrogen_bonds_accepted": 1}, {"atoms": "Si2–Si1", "group": "SiH₃", "length_ang": 2.342, "bond_order": 0.99, "charge": 0.4, "angle_from_the_leaving_atom": 79}, {"atoms": "Si2–Si3", "group": "SiH₃", "length_ang": 2.341, "bond_order": 0.99, "charge": 0.4, "angle_from_the_leaving_atom": 80}, {"atoms": "Si2–O8", "group": "OH₂", "length_ang": 1.797, "bond_order": 0.53, "charge": -0.76, "hydrogen_bonds_accepted": 0, "angle_from_the_leaving_atom": 178}, {"atoms": "Si2–H13", "group": "H", "length_ang": 1.477, "bond_order": 0.93, "charge": -0.13, "angle_from_the_leaving_atom": 79}], "other_changing_bonds": [{"atoms": "O5–H19", "length_ang": 1.306, "bond_order": 0.34}, {"atoms": "F6–H19", "length_ang": 1.067, "bond_order": 0.48}, {"atoms": "O8–H22", "length_ang": 1.18, "bond_order": 0.44}, {"atoms": "O9–H22", "length_ang": 1.234, "bond_order": 0.39}]}, {"point": "the products' complex", "molecules": "Si₃H₈O + Br⁻ + H₃O⁺ + HF + 2 H₂O", "free_energy_at_25_C_kJ_per_mol": {"ωB97M-V": 7.9, "PBE0-D3(BJ)": 4.2, "r²SCAN-D4": -2.1, "LC-ωPBE-D3(BJ)": 9.5, "ωB97M-V in C-PCM": 15.0}, "energy_without_thermal_terms_by_ωB97M-V_kJ_per_mol": -57.3, "centre": "Si2", "centre's_charge": 0.66, "centre's_neighbours": [{"atoms": "Si2–Br4", "group": "Br, which leaves", "length_ang": 4.257, "bond_order": 0, "charge": -0.73, "hydrogen_bonds_accepted": 3}, {"atoms": "Si2–Si1", "group": "SiH₃", "length_ang": 2.352, "bond_order": 0.98, "charge": 0.36}, {"atoms": "Si2–Si3", "group": "SiH₃", "length_ang": 2.354, "bond_order": 0.97, "charge": 0.36}, {"atoms": "Si2–O8", "group": "OH", "length_ang": 1.687, "bond_order": 0.71, "charge": -0.86, "hydrogen_bonds_accepted": 1}, {"atoms": "Si2–H13", "group": "H", "length_ang": 1.488, "bond_order": 0.92, "charge": -0.14}]}], "another_path": {"mechanism": "direct: no adduct of the new group was found to lie on the path", "points": ["the reactants' complex", {"point": "saddle 2", "what": "Between the two ends of its descents, Si2–O9 forms, Si2–Br4 breaks, H22 moves from O5 to O8 and H23 moves from O9 to O5.", "unstable_mode_per_cm": "485i", "that_mode_mostly_changes": ["O5–H23", "O9–H23"], "free_energy_at_25_C_kJ_per_mol": {"ωB97M-V": 43.4, "PBE0-D3(BJ)": 44.0, "r²SCAN-D4": 40.3, "LC-ωPBE-D3(BJ)": 46.0, "ωB97M-V in C-PCM": 47.2}, "energy_without_thermal_terms_by_ωB97M-V_kJ_per_mol": -11.4, "centre": "Si2", "centre's_charge": 0.45, "centre's_neighbours": [{"atoms": "Si2–Br4", "group": "Br, which leaves", "length_ang": 2.622, "bond_order": 0.46, "charge": -0.6, "hydrogen_bonds_accepted": 0}, {"atoms": "Si2–Si1", "group": "SiH₃", "length_ang": 2.34, "bond_order": 0.98, "charge": 0.41, "angle_from_the_leaving_atom": 87}, {"atoms": "Si2–Si3", "group": "SiH₃", "length_ang": 2.339, "bond_order": 0.99, "charge": 0.41, "angle_from_the_leaving_atom": 87}, {"atoms": "Si2–O9", "group": "OH₂", "length_ang": 1.994, "bond_order": 0.36, "charge": -0.71, "hydrogen_bonds_accepted": 1, "angle_from_the_leaving_atom": 175}, {"atoms": "Si2–H13", "group": "H", "length_ang": 1.474, "bond_order": 0.93, "charge": -0.12, "angle_from_the_leaving_atom": 88}], "other_changing_bonds": [{"atoms": "O5–H23", "length_ang": 1.252, "bond_order": 0.38}, {"atoms": "O8–H22", "length_ang": 1.587, "bond_order": 0.17}, {"atoms": "O9–H23", "length_ang": 1.172, "bond_order": 0.46}]}, "the products' complex"], "barrier_at_25_C_kJ_per_mol": {"ωB97M-V": 50.0, "PBE0-D3(BJ)": 44.0, "r²SCAN-D4": 41.9, "LC-ωPBE-D3(BJ)": 46.0, "ωB97M-V in C-PCM": 47.2}}, "other_minima": [{"point": "intermediate 2", "what": "an adduct", "molecules": "Si₃H₇BrF⁻ + H₃O⁺ + 3 H₂O", "free_energy_at_25_C_kJ_per_mol": {"ωB97M-V": -6.6, "PBE0-D3(BJ)": 0.6, "r²SCAN-D4": -1.5, "LC-ωPBE-D3(BJ)": 0.4, "ωB97M-V in C-PCM": 3.2}, "energy_without_thermal_terms_by_ωB97M-V_kJ_per_mol": -68.1, "centre": "Si2", "centre's_charge": 0.62, "centre's_neighbours": [{"atoms": "Si2–Br4", "group": "Br, which leaves", "length_ang": 2.884, "bond_order": 0.28, "charge": -0.72, "hydrogen_bonds_accepted": 0}, {"atoms": "Si2–Si1", "group": "SiH₃", "length_ang": 2.341, "bond_order": 0.98, "charge": 0.38, "angle_from_the_leaving_atom": 80}, {"atoms": "Si2–Si3", "group": "SiH₃", "length_ang": 2.341, "bond_order": 0.98, "charge": 0.37, "angle_from_the_leaving_atom": 80}, {"atoms": "Si2–F6", "group": "F", "length_ang": 1.731, "bond_order": 0.45, "charge": -0.6, "hydrogen_bonds_accepted": 1, "angle_from_the_leaving_atom": 178}, {"atoms": "Si2–H13", "group": "H", "length_ang": 1.477, "bond_order": 0.93, "charge": -0.13, "angle_from_the_leaving_atom": 81}]}], "ways_into_side_wells": [{"from": "the reactants' complex", "to": "intermediate 2", "point": "held point 2", "what": "No lower saddle was found for this part, in which Si2–F6 forms and H25 moves from F6 to O8. In its place this is the structure relaxed with Si2–F6 held apart, from which DFT falls to the bonded side when it's let go.", "force_left_on_that_bond_eV_per_ang": 0.09, "free_energy_at_25_C_kJ_per_mol": {"ωB97M-V": 29.8, "PBE0-D3(BJ)": 32.4, "r²SCAN-D4": 29.3, "LC-ωPBE-D3(BJ)": 30.7, "ωB97M-V in C-PCM": 38.1}, "energy_without_thermal_terms_by_ωB97M-V_kJ_per_mol": -22.9, "centre": "Si2", "centre's_charge": 0.33, "centre's_neighbours": [{"atoms": "Si2–Br4", "group": "Br, which leaves", "length_ang": 2.302, "bond_order": 0.86, "charge": -0.34, "hydrogen_bonds_accepted": 0}, {"atoms": "Si2–Si1", "group": "SiH₃", "length_ang": 2.345, "bond_order": 0.98, "charge": 0.4, "angle_from_the_leaving_atom": 105}, {"atoms": "Si2–Si3", "group": "SiH₃", "length_ang": 2.352, "bond_order": 0.97, "charge": 0.42, "angle_from_the_leaving_atom": 107}, {"atoms": "Si2–F6", "group": "FH", "length_ang": 3.277, "bond_order": 0, "charge": -0.58, "hydrogen_bonds_accepted": 1, "angle_from_the_leaving_atom": 166}, {"atoms": "Si2–H13", "group": "H", "length_ang": 1.483, "bond_order": 0.94, "charge": -0.11, "angle_from_the_leaving_atom": 104}]}], "net_reaction": {"about": "That bond's reaction with the neutral reagent, between separate molecules in the continuum with no explicit water, each at 1 mol/L but for water, which is pure. Against eight measured equilibria, ωB97M-V's net reactions are 28 kJ/mol (109%) too favourable for the four in which HF replaces a borate's OH, and 6 (47%) off on average for the rest.", "smiles": "O + [SiH3][SiH]([SiH3])Br >> Br + O[SiH]([SiH3])[SiH3]", "free_energy_at_25_C_kJ_per_mol": {"ωB97M-V": 19.3, "PBE0-D3(BJ)": 26.2, "r²SCAN-D4": 17.7, "LC-ωPBE-D3(BJ)": 21.7, "CCSD(T)": 22.3, "ωB97M-V in C-PCM": 12.8}, "energy_without_thermal_terms_by_ωB97M-V_kJ_per_mol": 35.5}, "other_saddles_or_held_points": {"about": "These are the structures' own B3LYP-D4 energies, with no thermal terms, above the reactants' complex. None is on the paths above.", "list": [{"between": ["the reactants' complex", "an adduct"], "is_a_saddle": true, "energy_kJ_per_mol": 12.9, "changing_bonds_ang": ["Si–Br 2.76", "Si–O 1.89", "O–H 1.06", "O–H 1.06", "F–H 1.37", "F–H 1.29", "O–H 1.09", "O–H 1.44"]}, {"between": ["the products' complex", "an adduct"], "is_a_saddle": true, "energy_kJ_per_mol": 13.6, "changing_bonds_ang": ["Si–Br 3.49"]}]}, "starts_in_the_search": 10740, "doubts": ["Some of these results are doubtful; see the notes after them."], "series": ["Si–Br, with H or SiH₃ on the centre, in which what changes is the number of SiH₃ groups on the centre", "SiH(SiH₃)₂–Br with each etchant"], "structures_ang": {"the separate cluster": ["Si -1.070 0.109 1.702", "Si 0.748 0.381 0.246", "Si 0.482 -0.657 -1.841", "Br 0.914 2.629 -0.170", "H -1.217 -1.329 2.048", "H -2.302 0.583 1.023", "H -0.848 0.899 2.940", "H 2.032 0.007 0.890", "H 0.410 -2.129 -1.657", "H 1.629 -0.319 -2.721", "H -0.778 -0.173 -2.461"], "the reactants' complex": ["Si 1.437 1.431 -0.042", "Si 2.118 -0.651 0.795", "Si 1.194 -1.292 2.854", "Br 4.378 -0.215 1.257", "O -2.436 0.010 1.091", "F -3.191 1.534 -1.058", "O -1.550 1.447 -2.812", "O -0.261 -0.860 -2.559", "O -0.349 -1.391 0.119", "H 2.004 1.638 -1.400", "H -0.037 1.563 -0.101", "H 1.978 2.478 0.863", "H 2.255 -1.734 -0.201", "H 0.766 -2.714 2.805", "H 0.013 -0.442 3.149", "H 2.183 -1.127 3.950", "H -2.120 0.606 1.788", "H -0.276 -1.097 -1.598", "H -2.478 1.504 -1.803", "H -1.019 0.599 -2.729", "H -0.911 2.170 -2.706", "H -2.722 0.601 0.360", "H -1.127 -0.900 0.499", "H -0.526 -2.331 0.281", "H 0.677 -0.826 -2.800"], "held point 1": ["Si -1.580 0.024 -1.396", "Si -1.702 1.970 -0.090", "Si -1.679 1.782 2.250", "Br -3.831 2.759 -0.525", "O 0.611 -3.226 -0.062", "F 2.618 -2.339 -1.706", "O 2.815 0.056 -1.686", "O -0.004 -1.005 1.412", "O 1.488 1.001 0.394", "H -2.097 0.362 -2.749", "H -0.198 -0.490 -1.525", "H -2.456 -1.015 -0.798", "H -0.807 3.046 -0.584", "H -2.556 0.653 2.651", "H -0.317 1.586 2.798", "H -2.243 3.041 2.804", "H 1.310 -2.937 -0.687", "H -0.145 -3.456 -0.624", "H 0.993 0.260 0.835", "H 2.324 0.433 -0.894", "H 2.690 -1.308 -1.706", "H 0.152 -1.211 2.346", "H 0.212 -1.836 0.919", "H 2.386 0.436 -2.469", "H 2.016 1.415 1.093"], "intermediate 1": ["Si 2.781 1.811 -0.903", "Si 1.866 -0.135 0.017", "Si 0.856 -0.021 2.125", "Br 4.201 -0.125 1.512", "O -1.112 -2.401 -0.837", "F -3.601 0.814 -0.159", "O -3.018 -1.315 0.809", "O -1.202 1.819 -0.949", "O 0.352 -0.214 -1.075", "H 1.864 2.401 -1.921", "H 2.993 2.826 0.159", "H 4.074 1.522 -1.573", "H 2.345 -1.450 -0.447", "H 1.201 -1.204 2.955", "H 1.278 1.213 2.834", "H -0.631 0.018 2.000", "H -1.471 -2.748 -1.671", "H -0.618 -3.140 -0.444", "H -3.355 -0.091 0.259", "H -2.574 -1.163 1.660", "H -2.338 -1.749 0.234", "H -1.296 2.274 -1.800", "H -2.107 1.526 -0.701", "H -0.196 -1.055 -1.029", "H -0.292 0.587 -1.057"], "saddle 1": ["Si -0.080 1.890 0.557", "Si 0.929 0.201 -0.713", "Si 2.455 0.859 -2.362", "Br -0.930 1.394 -2.729", "O -2.222 -1.926 0.547", "F -1.373 -1.052 2.583", "O -3.314 -0.064 -0.980", "O 2.009 -0.515 0.532", "O 1.224 -1.110 2.736", "H 0.232 3.215 -0.032", "H -1.549 1.718 0.654", "H 0.473 1.873 1.943", "H 0.093 -0.969 -1.053", "H 2.417 2.331 -2.550", "H 3.838 0.494 -1.934", "H 2.192 0.183 -3.657", "H -2.624 -1.216 -0.042", "H -2.629 0.376 -1.538", "H -1.748 -1.428 1.658", "H -3.940 -0.452 -1.611", "H -1.494 -2.314 0.034", "H 1.633 -0.802 1.613", "H 2.675 -1.164 0.246", "H 1.506 -0.435 3.377", "H 0.225 -1.088 2.722"], "the products' complex": ["Si -2.971 1.207 -0.085", "Si -0.925 1.481 1.044", "Si 0.560 2.769 -0.251", "Br -1.498 -2.611 0.019", "O 2.194 -0.818 0.966", "F 2.291 -0.351 -1.577", "O 1.619 -3.289 0.966", "O -0.213 -0.006 1.402", "O 0.039 -0.795 -2.255", "H -2.751 0.634 -1.437", "H -3.573 2.560 -0.239", "H -3.919 0.346 0.668", "H -1.163 2.175 2.339", "H 1.943 2.693 0.289", "H 0.113 4.187 -0.230", "H 0.571 2.298 -1.660", "H 2.031 -1.844 1.011", "H 1.291 -0.406 1.205", "H 2.330 -0.605 -0.005", "H 1.645 -3.710 1.841", "H 0.665 -3.253 0.720", "H -0.441 -1.340 -1.581", "H -0.672 -0.820 1.064", "H 1.306 -0.531 -1.871", "H -0.472 0.028 -2.341"], "saddle 2": ["Si 2.610 -0.677 -1.473", "Si 0.287 -0.662 -1.186", "Si -1.116 -0.073 -2.963", "Br 0.282 -3.098 -2.159", "O 1.340 1.137 1.831", "F -2.141 1.643 0.393", "O -2.469 -0.461 2.241", "O 0.070 -0.669 3.209", "O 0.199 1.124 -0.305", "H 2.930 -0.926 -2.901", "H 3.222 -1.747 -0.644", "H 3.222 0.623 -1.079", "H -0.291 -1.211 0.053", "H -0.444 -0.387 -4.248", "H -2.391 -0.831 -2.881", "H -1.438 1.382 -2.950", "H 1.227 1.991 2.281", "H -0.865 -0.640 2.878", "H -1.214 1.483 0.101", "H -3.118 -0.216 2.918", "H -2.454 0.294 1.620", "H 0.866 0.442 2.401", "H 0.761 1.168 0.723", "H 0.531 1.868 -0.840", "H 0.396 -1.554 2.980"], "intermediate 2": ["Si 0.355 1.113 -2.066", "Si -0.731 2.072 -0.227", "Si -2.511 0.898 0.739", "Br -2.737 2.460 -2.263", "O 3.450 -0.955 0.183", "F 0.479 1.897 0.999", "O -0.145 -2.131 1.712", "O 1.589 -0.332 1.841", "O -0.902 -2.498 -0.856", "H 1.695 0.585 -1.665", "H 0.590 2.103 -3.148", "H -0.416 -0.033 -2.608", "H -0.809 3.547 -0.197", "H -2.099 0.315 2.052", "H -2.928 -0.235 -0.127", "H -3.682 1.774 0.996", "H 3.235 -0.563 -0.681", "H 4.313 -0.578 0.421", "H -0.447 -2.249 0.771", "H -0.935 -1.867 2.211", "H -0.163 -2.352 -1.468", "H 2.341 -0.566 1.184", "H 0.846 -1.081 1.783", "H -1.571 -1.848 -1.127", "H 1.184 0.523 1.541"], "held point 2": ["Si 0.339 0.207 -2.131", "Si -0.519 2.031 -0.934", "Si -2.746 1.797 -0.213", "Br -0.475 3.788 -2.421", "O 3.177 0.950 0.315", "F -0.791 0.078 1.683", "O 1.094 -3.048 0.740", "O 1.485 -0.589 1.779", "O -1.548 -2.294 0.505", "H 0.474 -0.983 -1.259", "H 1.668 0.565 -2.691", "H -0.590 -0.101 -3.248", "H 0.389 2.461 0.156", "H -3.128 0.365 -0.157", "H -3.631 2.487 -1.188", "H -2.927 2.419 1.123", "H 3.414 0.611 -0.562", "H 2.818 1.836 0.147", "H 0.118 -2.916 0.653", "H 1.199 -3.760 1.389", "H -1.419 -1.418 0.929", "H 2.078 -0.042 1.201", "H 1.469 -1.508 1.394", "H -2.192 -2.752 1.066", "H 0.244 -0.182 1.724"]}, "notes_on_the_results": {"doubts": ["By ωB97M-V, the way into intermediate 2 is within 4 kJ/mol of the highest top still to be crossed, so it's uncertain whether that minimum is reached. Without it the barrier is 31 kJ/mol.", "The highest point of the climb is held point 1, and no saddle, so the barrier is only a rough one."]}, "run_times": ["search by a learned potential (OrbMol-v2) plus a model of solvation (25 atoms): 651 s on 32 vCPUs (AMD EPYC).", "convergence of saddles, with the descents to their ends, by B3LYP-D4 in C-PCM water, in PySCF, 7 runs (25 atoms): 502 to 988 s each on 8 vCPUs (AMD EPYC).", "relaxation of the lowest candidates by B3LYP-D4 in C-PCM water, in PySCF, 4 runs (25 atoms): 352 to 591 s each on 8 vCPUs (AMD EPYC, Intel Xeon).", "vibrations by B3LYP-D4 in C-PCM water, in PySCF, 8 runs (25 atoms): 692 to 1,165 s each on 16 vCPUs (AMD EPYC, Intel Xeon).", "def2-TZVPD single points in PySCF, in four functionals in SMD water, and in ωB97M-V also in C-PCM and a vacuum, 16 runs (2 to 25 atoms): 16 to 861 s each on 4 vCPUs (AMD EPYC, Intel Xeon).", "search by a learned potential (OrbMol-v2) plus a model of solvation, 4 runs (11 to 14 atoms): 17 to 386 s each on 16 vCPUs (AMD EPYC, Intel Xeon).", "relaxation of the lowest candidates by B3LYP-D4 in C-PCM water, in PySCF, 6 runs (2 to 14 atoms): 16 to 144 s each on 4 vCPUs (AMD EPYC, Intel Xeon).", "vibrations by B3LYP-D4 in C-PCM water, in PySCF, 6 runs (2 to 14 atoms): 7 to 242 s each on 4 vCPUs (AMD EPYC).", "search by a learned potential (OrbMol-v2) plus a model of solvation, 2 runs (2 to 3 atoms): 10 to 18 s each on 4 vCPUs (AMD EPYC)."]}